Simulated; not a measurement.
{"formula": "YAs", "space_group": "Fm-3m", "property": "surface energy and work function", "of": {"face": "(1 1 1)", "termination": "half a plane of Y, with As at 1.68 Å beneath it as cut"}, "method": {"name": "r²SCAN on a slab", "program": "dft", "known_error": "In our r²SCAN tests, work functions were 0.2 eV too low on average and up to 0.7 (37 faces of 16 crystals), and five elements' mean surface energies within 21% of measurement; compounds' are untested."}, "notes": ["The surface stress is rough: in our test on one face of a metal, it went from 0.8 to 1.9 N/m with the mesh and the thickness.", "The cut leaves half of one plane on each side, and a face that ends in a whole plane can have very different values.", "The cut breaks 20.4 Y–As (2.91 Å) bonds per nm², for the two new faces together.", "The slab is bare and stoichiometric. A learned potential (PET-OMat) chose its cut and starting positions, from which r²SCAN relaxed it. A reconstruction may have been missed, and no other thickness was tried."], "structure": {"cell": {"a": 5.825}, "sites": [["Y", "4a", 0, 0, 0], ["As", "4b", 0.5, 0.5, 0.5]], "relaxed_in": "r²SCAN", "starting_structure": "a measured one from the Crystallography Open Database", "slab": {"atoms": 20, "thickness_A": 16.8, "surface_cell": {"a": 4.12, "b": 7.13, "gamma": 90.0}}}, "values": {"surface_energy_J_per_m2": 1.84, "work_function_eV": 1.9, "tensile_surface_stress_averaged_over_directions_N_per_m": -1.0, "outer_atoms_move_out_from_slab_middle_A": {"Y": -0.46}}, "ground_state": {"method": "r²SCAN", "program": "dft", "energy_above_hull_meV_per_atom": 0, "magnetic_order": "none"}, "run_times": {"this_property": ["The learned potential PET-OMat, first guess at the structure, which DFT may not use (2 atoms): 7 s on 4 vCPUs (Intel Xeon).", "The learned potential PET-OMat, screening and relaxations of candidate slabs, 3 runs (at most 112 atoms): from 16 s (1 face) to 30 s (7 faces) on 16 vCPUs, summing to 65 s.", "r²SCAN relaxation in a fixed cell (10 atoms, 81 k-points, cell with vacuum, 4 steps): 17 s on 4 vCPUs (Intel Xeon Platinum 8488C).", "r²SCAN relaxation in a fixed cell, 3 runs (cell with vacuum): from 22 s (16 atoms, 63 k-points, 4 steps) to 40 s (32 atoms, 35 k-points, 4 steps) on 16 vCPUs (AMD EPYC), summing to 92 s.", "r²SCAN single point, 5 runs: from 12 s (2 atoms, 4,508 k-points) to 53 s (4 atoms, 2,240 k-points) on 4 vCPUs (AMD EPYC), summing to 2.8 min.", "r²SCAN single point, 3 runs (cell with vacuum): from 22 s (16 atoms, 140 k-points) to 46 s (32 atoms, 70 k-points) on 16 vCPUs (AMD EPYC), summing to 1.7 min.", "r²SCAN single point with band energies (32 atoms, 70 k-points, bands at 22 k-points, cell with vacuum): 68 s on 16 vCPUs (AMD EPYC).", "Together these used 1.7 vCPU-hours.", "These runs were for 4 cuts of its faces together."]}}